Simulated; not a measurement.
{"formula": "Na6CoS4", "space_group": "P6_3mc", "property": "phonon spectrum", "method": {"name": "harmonic phonons by finite displacements in r²SCAN", "program": "The DFT code for the forces and phonopy 4.13 for the interpolation, with our own scripts for the force constants and sums", "known_error": "In our tests of r²SCAN on magnetic insulators, mostly with a U, the highest optical frequency at Γ, without any longitudinal shift, was typically 1% from the measured one and at worst 35% (17 crystals), and the entropy, which lacks the spins' part, up to 22% too low (4)."}, "notes": ["The force constants are from frozen waves at 6 distinct wavevectors, on a superlattice that is at least 13 Å across.", "Its magnetic state has less symmetry than its space group, as has any distortion that comes with it, which can split modes, and where it makes two kinds of one named point, the softer is listed.", "The LO–TO splitting is from Born charges and ε∞ found by perturbation theory with PBEsol+U, on the crystal as relaxed in PBEsol+U, with a U of 3.32 eV on Co, so the longitudinal modes and the highest frequency are less sure than the rest.", "The optical frequencies at Γ are without the shift of the longitudinal modes.", "The sums over the modes are given whether or not the crystal survives to each temperature, and leave out anharmonicity, thermal expansion and the spins' part.", "An instability between the calculated wavevectors could be missed, as could a weak one to a uniform strain.", "The Debye temperature is that of a Debye spectrum with the same mean frequency, and can lie far from the usual one, which rests on the sound waves.", "The dispersion's lines are in the reciprocal axes of the conventional cell, and run from Γ up to the wave that doubles the primitive cell. A point with * is interpolated, which is least sure for the lowest branches, and can make a real mode imaginary. At ζ = 0 the longitudinal modes have their shift for that direction. The moments make some equivalent directions unlike. Each line is only one of those, and its indices don't say which.", "The remaining notes are on the crystal's structure and ground state.", "r²SCAN can choose the wrong magnetic order, or give one to a crystal that really has none."], "caution": "The crystal's structure or ground state is in some doubt; see the notes after the results.", "values": {"has_imaginary_modes": false, "highest_frequency_cm-1": 329, "optical_frequencies_at_gamma_cm-1": [79, 79, 96, 99, 99, 101, 106, 106, 107, 107, 112, 112, 121, 129, 129, 134, 137, 138, 138, 139, 147, 151, 151, 155, 155, 158, 158, 161, 161, 165, 168, 168, 176, 185, 185, 185, 185, 189, 189, 200, 207, 207, 207, 208, 208, 218, 218, 223, 223, 234, 234, 239, 243, 249, 249, 287, 287, 293, 295, 300, 300, 300, 306], "highest_longitudinal_frequency_at_gamma_cm-1": 329, "frequencies_at_zone_boundary_cm-1": {"M": [46, 47, 59, 66, 94, 96, 98, 100, 104, 107, 112, 115, 119, 119, 121, 122, 127, 129, 130, 133, 135, 136, 138, 142, 146, 147, 154, 155, 156, 160, 164, 165, 168, 168, 170, 172, 177, 185, 187, 189, 193, 194, 196, 203, 204, 207, 207, 207, 212, 213, 217, 227, 237, 238, 244, 244, 253, 257, 289, 289, 294, 294, 297, 312, 317, 326], "A": [54, 54, 54, 54, 85, 85, 85, 85, 90, 90, 112, 112, 112, 112, 116, 116, 134, 134, 135, 135, 135, 135, 140, 140, 140, 140, 142, 142, 142, 142, 161, 161, 169, 169, 169, 169, 189, 189, 189, 189, 208, 208, 208, 208, 215, 215, 219, 219, 219, 219, 236, 236, 238, 238, 238, 238, 241, 241, 293, 293, 293, 293, 299, 299, 317, 317], "L": [65, 65, 72, 72, 75, 75, 78, 78, 97, 97, 107, 107, 118, 118, 127, 127, 130, 130, 136, 136, 137, 137, 144, 144, 145, 145, 149, 149, 159, 159, 161, 161, 168, 168, 171, 171, 183, 183, 183, 183, 191, 191, 193, 193, 207, 207, 212, 212, 221, 221, 228, 228, 239, 239, 243, 243, 251, 251, 293, 293, 296, 296, 307, 307, 318, 318]}, "dispersion_cm-1": {"(ζ, 0, 0)": {"ζ = 0": [0, 0, 0, 79, 79, 96, 99, 99, 101, 106, 106, 107, 108, 112, 112, 121, 129, 129, 134, 137, 138, 138, 139, 147, 151, 151, 155, 158, 158, 161, 161, 161, 165, 168, 174, 176, 185, 185, 185, 187, 189, 189, 200, 207, 207, 207, 208, 218, 218, 223, 223, 229, 234, 235, 239, 243, 249, 264, 287, 287, 293, 295, 300, 300, 306, 329], "ζ = 1/4*": [27, 28, 54, 73, 81, 91, 98, 100, 104, 105, 109, 110, 115, 116, 122, 125, 127, 129, 131, 132, 135, 139, 140, 143, 149, 150, 152, 154, 158, 160, 165, 166, 166, 169, 174, 177, 180, 182, 184, 186, 186, 195, 198, 205, 206, 207, 208, 210, 214, 218, 223, 231, 231, 238, 241, 243, 254, 258, 288, 288, 293, 295, 298, 308, 310, 328], "ζ = 1/2": [46, 47, 59, 66, 94, 96, 98, 100, 104, 107, 112, 115, 119, 119, 121, 122, 127, 129, 130, 133, 135, 136, 138, 142, 146, 147, 154, 155, 156, 160, 164, 165, 168, 168, 170, 172, 177, 185, 187, 189, 193, 194, 196, 203, 204, 207, 207, 207, 212, 213, 217, 227, 237, 238, 244, 244, 253, 257, 289, 289, 294, 294, 297, 312, 317, 326]}, "(ζ, ζ, 0)": {"ζ = 0": [0, 0, 0, 79, 79, 96, 99, 99, 101, 106, 106, 107, 108, 112, 112, 121, 129, 129, 134, 137, 138, 138, 139, 147, 151, 151, 155, 158, 158, 161, 161, 161, 165, 168, 174, 176, 185, 185, 185, 187, 189, 189, 200, 207, 207, 207, 208, 218, 218, 223, 223, 229, 234, 235, 239, 243, 249, 264, 287, 287, 293, 295, 300, 300, 306, 329], "ζ = 1/3*": [54, 54, 67, 75, 75, 86, 101, 104, 104, 111, 111, 115, 115, 117, 122, 125, 125, 125, 130, 136, 136, 138, 138, 143, 146, 153, 153, 155, 155, 156, 163, 163, 164, 172, 172, 173, 178, 186, 186, 186, 193, 195, 195, 200, 203, 203, 208, 208, 214, 219, 219, 222, 233, 233, 245, 247, 257, 257, 288, 292, 292, 294, 294, 315, 315, 325], "ζ = 1/2": [46, 47, 59, 66, 94, 96, 98, 100, 104, 107, 112, 115, 119, 119, 121, 122, 127, 129, 130, 133, 135, 136, 138, 142, 146, 147, 154, 155, 156, 160, 164, 165, 168, 168, 170, 172, 177, 185, 187, 189, 193, 194, 196, 203, 204, 207, 207, 207, 212, 213, 217, 227, 237, 238, 244, 244, 253, 257, 289, 289, 294, 294, 297, 312, 317, 326]}, "(0, 0, ζ)": {"ζ = 0": [0, 0, 0, 79, 79, 96, 99, 99, 101, 106, 106, 107, 107, 112, 112, 121, 129, 129, 136, 137, 138, 138, 139, 147, 151, 155, 155, 155, 158, 158, 161, 161, 166, 168, 168, 177, 185, 185, 185, 185, 189, 189, 200, 207, 207, 208, 208, 218, 218, 223, 223, 234, 235, 239, 243, 248, 249, 249, 287, 287, 295, 300, 300, 300, 306, 325], "ζ = 1/4*": [30, 30, 57, 79, 79, 90, 90, 91, 91, 94, 105, 105, 106, 119, 119, 120, 128, 128, 135, 138, 138, 139, 140, 142, 145, 145, 146, 146, 150, 150, 158, 165, 165, 170, 170, 186, 186, 187, 187, 187, 198, 201, 201, 209, 209, 209, 209, 213, 225, 225, 229, 234, 234, 240, 242, 245, 246, 246, 289, 289, 298, 298, 299, 299, 308, 323], "ζ = 1/2": [54, 54, 54, 54, 85, 85, 85, 85, 90, 90, 112, 112, 112, 112, 116, 116, 134, 134, 135, 135, 135, 135, 140, 140, 140, 140, 142, 142, 142, 142, 161, 161, 169, 169, 169, 169, 189, 189, 189, 189, 208, 208, 208, 208, 215, 215, 219, 219, 219, 219, 236, 236, 238, 238, 238, 238, 241, 241, 293, 293, 293, 293, 299, 299, 317, 317]}}, "density_of_states": {"bin_width_cm-1": 20, "percent_of_modes": [0, 1, 2, 5, 6, 8, 12, 12, 10, 10, 10, 7, 6, 0, 7, 4, 1]}, "mean_frequency_cm-1": 176, "mean_frequency_by_element_cm-1": {"Na": 161, "Co": 173, "S": 199}, "debye_temperature_of_the_mean_frequency_K": 337, "widest_gap_cm-1": 23, "branch_groups": [{"branches": 58, "range_cm-1": [0, 264], "kinetic_energy_percent": {"Na": 61, "S": 31}}, {"branches": 8, "range_cm-1": [287, 329], "kinetic_energy_percent": {"S": 72, "Co": 19}}], "zero_point_energy_meV_per_atom": 32.7, "vibrational_free_energy_meV_per_atom": {"50 K": 32, "100 K": 29, "200 K": 11, "298 K": -17, "600 K": -146, "1000 K": -377}, "vibrational_entropy_J_per_K_mol_atoms": {"50 K": 2.7, "100 K": 10.1, "200 K": 23.1, "298 K": 32.1, "600 K": 48.9, "1000 K": 61.5}, "isochoric_heat_capacity_J_per_K_mol_atoms": {"50 K": 6.2, "100 K": 15.2, "200 K": 21.6, "298 K": 23.3, "600 K": 24.5, "1000 K": 24.8}, "isochoric_specific_heat_at_298_K_J_per_g_K": 0.789, "mean_on_site_force_constant_N_per_m": {"Na": 39, "Co": 129, "S": 86}, "rms_displacement_along_one_axis_at_298_K_Å": {"Na": 0.145, "Co": 0.106, "S": 0.117}, "rms_displacement_along_one_axis_at_0_K_Å": {"Na": 0.073, "Co": 0.047, "S": 0.058}, "rms_displacement_by_axis_at_298_K_Å": {"Na": {"c": 0.15, "perpendicular to c": 0.142}, "Co": {"c": 0.11, "perpendicular to c": 0.104}, "S": {"c": 0.12, "perpendicular to c": 0.116}}}, "structure": {"cell": {"a": 8.859, "c": 6.85}, "sites": [["Na", "6c", 0.1472, 0.8528, 0], ["Na", "6c", 0.4696, 0.5304, 0.3273], ["Co", "2b", "1/3", "2/3", 0.7115], ["S", "2b", "1/3", "2/3", 0.0507], ["S", "6c", 0.1893, 0.8107, 0.6044]], "relaxed_in": "r²SCAN", "starting_structure": "a measured one from the Crystallography Open Database"}, "ground_state": {"method": "r²SCAN", "program": "dft", "energy_above_hull_meV_per_atom": 0, "magnetic_order": "antiferromagnetic"}, "notes_on_the_results": {"notes": ["The zone's boundary is listed only where a wave doubles the cell. The softest mode there has 38% of its kinetic energy on S, 37% on Na and 25% on Co, and moves the atoms mostly perpendicular to c.", "The forces are those of its calculated antiferromagnetic order at 0 K.", "The remaining notes are on the crystal's structure and ground state.", "Without a U, the gap in r²SCAN of a compound with moments on an open d shell can be several times too narrow."]}, "run_times": {"this_property": ["r²SCAN single point, 162 runs (spin-polarised): from 37 s to 3.0 min (both of those: 44 atoms, 32 k-points) on 16 vCPUs, summing to 4.1 h.", "PBEsol+U single point, 2 runs (44 atoms, 12 k-points, spin-polarised): 45 to 54 s each on 4 vCPUs (AMD EPYC).", "PBEsol+U single point (44 atoms, 48 k-points, spin-polarised): 35 s on 16 vCPUs (AMD EPYC).", "PBEsol+U search for the lowest filling of the orbitals (44 atoms, 4 k-points, spin-polarised, light settings): 2.3 min on 4 vCPUs (AMD EPYC).", "PBEsol+U relaxation (44 atoms, 12 k-points, spin-polarised, 4 steps): 24 s on 16 vCPUs (AMD EPYC).", "PBEsol+U single point with band energies, 3 runs (44 atoms, 48 k-points, spin-polarised): from 45 s (bands at 7 k-points) to 1.7 min (bands at 40 k-points) on 16 vCPUs (AMD EPYC), summing to 3.5 min.", "PBEsol+U DFPT permittivity and Born charges with their ground state (44 atoms, 16 k-points, further k-points of its own for the field's response, spin-polarised): 2.8 min on 16 vCPUs (AMD EPYC).", "phonopy, phonon spectrum and thermal properties from given force constants (22 atoms): 4 s on 4 vCPUs (AMD EPYC).", "phonopy, phonon density of states from given force constants (22 atoms): 2 s on 4 vCPUs (AMD EPYC).", "phonopy, phonon dispersion from given force constants (22 atoms): 2 s on 4 vCPUs (AMD EPYC).", "Together these used 68 vCPU-hours."]}}